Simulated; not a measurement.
{"formula": "Mg14SnSb", "space_group": "P-6m2", "property": "Bader charges", "method": {"name": "r²SCAN, with Bader's analysis of the density", "program": "our DFT code", "known_error": "In our tests on over 100 crystals, our DFT code's and VASP's mean charges of an element differed by 0.01 e in the median, and by about 0.3 e at most, in perchlorates, where our DFT code's match a calculation with all the electrons."}, "notes": ["A Bader charge is not an oxidation state: in a salt it's usually smaller, and in an alloy it also counts how the atoms share the space.", "Our own script averages the atoms' charges, and gives any maximum of the density on a bond between two like atoms of a non-metal or metalloid to those atoms.", "Electrons between the atoms, as in an electride, count as an atom's unless the density has a maximum there.", "The values leave out spin–orbit coupling."], "caution": "Some of these results are doubtful; see the notes after them.", "values": {"mean_charges_e": {"Mg": null, "Sn": -3.15, "Sb": -2.74}, "mean_basin_volumes_Å3": {"Mg": 12.8, "Sn": 55.1, "Sb": 51.4}, "electrons_outside_the_atoms_per_formula_unit": null}, "structure": {"cell": {"a": 6.335, "c": 10.385}, "sites": [["Mg", "2g", 0, 0, 0.2501], ["Mg", "3j", 0.8338, 0.1662, 0], ["Mg", "3k", 0.8341, 0.1659, 0.5], ["Mg", "6n", 0.5019, 0.4981, 0.249], ["Sn", "1c", "1/3", "2/3", 0], ["Sb", "1d", "1/3", "2/3", 0.5]], "relaxed_in": "r²SCAN", "starting_structure": "a calculated one from the Alexandria database"}, "ground_state": {"method": "r²SCAN", "program": "our DFT code", "energy_above_hull_meV_per_atom": 74, "magnetic_order": "none"}, "notes_on_the_results": {"notes": ["The density has maxima away from the nuclei, whose 7.47 electrons per formula unit belong to no atom.", "Some are so faint that a small change of the density could remove them. Mg has +0.95 e with them and about +0.54 without, so its charge is not settled.", "The basins leave out 21% of the cell, where the density is under 0.001 electrons per bohr³ or belongs to no atom.", "The remaining notes are on the crystal's structure and ground state.", "Learned potentials relaxed some other structures of this formula and put them higher, and DFT didn't calculate them, so one may still be lower."]}, "run_times": {"this_property": ["Our DFT code, r²SCAN single point with Bader charges (16 atoms, 847 k-points): 23 s on 16 vCPUs (AMD EPYC)."]}}